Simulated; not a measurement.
{"formula": "CaPtO3", "space_group": "Cmcm", "property": "Seebeck coefficient against doping and temperature", "of": {"carriers": "electrons"}, "method": {"name": "Boltzmann equation at a constant relaxation time, on r²SCAN's bands with spin–orbit coupling", "program": "The DFT code and BoltzTraP2 26.3.1"}, "notes": ["BoltzTraP2 interpolated the bands from 309 k-points that symmetry leaves distinct, and misses further points near the edges by about 1 meV.", "Each mass is that of one parabolic band with as many electrons and the same conductivity or Seebeck coefficient.", "While one sign of carrier conducts, the coefficient depends on how the relaxation time changes with energy, and not on its length. The second set of values has scattering in proportion to the density of states, which in doped crystals missed measurements by more, nearly always falling short, and sometimes had the wrong sign.", "Doping only moves the Fermi level in the static crystal's bands, which is crude at 10²¹ per cm³. Phonon drag and polarons are left out, and whether the crystal can be so doped or so heated isn't calculated.", "The remaining notes are on the crystal's structure and ground state.", "The measured crystal that matches it was made under high pressure, and may be only metastable at normal pressure.", "In our tests on compounds of Rh, Ir, Pd, Pt or Au with oxygen or a halogen, the gap in r²SCAN was typically 30 to 50% narrower than HSE06's, which may itself be too wide."], "caution": "Some of these results are doubtful; see the notes after them.", "structure": {"cell": {"a": 3.142, "b": 9.892, "c": 7.35}, "sites": [["Ca", "4c", 0, 0.2496, 0.25], ["Pt", "4a", 0, 0, 0], ["O", "4c", 0, 0.9168, 0.25], ["O", "8f", 0, 0.372, 0.5473]], "relaxed_in": "r²SCAN", "starting_structure": "a measured one from the Crystallography Open Database"}, "values": {"net_doping_per_cm3": [1e+18, 1e+19, 1e+20, 1e+21], "seebeck_coefficient_microvolt_per_K": {"300 K": [-680, -482, -287, -114], "600 K": [-763, -565, -367, -177], "900 K": [-807, -610, -412, -218]}, "seebeck_coefficient_with_scattering_by_density_of_states_microvolt_per_K": {"300 K": [-624, -427, -235, -82], "600 K": [-714, -516, -319, -134], "900 K": [-760, -562, -364, -172]}, "seebeck_coefficient_by_axis_microvolt_per_K": {"a": {"300 K": [-682, -484, -289, -113], "600 K": [-760, -561, -364, -171], "900 K": [-800, -602, -404, -208]}, "b": {"300 K": [-680, -482, -286, -113], "600 K": [-761, -563, -365, -174], "900 K": [-802, -604, -406, -210]}, "c": {"300 K": [-630, -433, -244, -136], "600 K": [-862, -665, -472, -311], "900 K": [-930, -753, -556, -360]}}, "conductivity_over_relaxation_time_1e18_per_ohm_m_s": {"300 K": [0.02, 0.2, 2.0, 19], "600 K": [0.018, 0.18, 1.8, 17], "900 K": [0.016, 0.16, 1.5, 15]}, "conductivity_over_relaxation_time_by_axis_1e18_per_ohm_m_s": {"a": {"300 K": [0.035, 0.35, 3.5, 33], "600 K": [0.031, 0.31, 3.1, 29], "900 K": [0.026, 0.26, 2.6, 24]}, "b": {"300 K": [0.025, 0.25, 2.5, 23], "600 K": [0.022, 0.22, 2.2, 20], "900 K": [0.019, 0.19, 1.8, 17]}, "c": {"300 K": [0.0014, 0.014, 0.13, 0.88], "600 K": [0.0014, 0.014, 0.14, 1.6], "900 K": [0.0023, 0.023, 0.23, 2.6]}}, "undoped_seebeck_coefficient_microvolt_per_K": {"900 K": -385}, "undoped_seebeck_coefficient_with_scattering_by_density_of_states_microvolt_per_K": {"900 K": -624}, "undoped_seebeck_coefficient_by_axis_microvolt_per_K": {"a": {"900 K": -908}, "b": {"900 K": -1034}, "c": {"900 K": 893}}, "undoped_conductivity_over_relaxation_time_1e18_per_ohm_m_s": {"900 K": 0.00075}, "undoped_conductivity_over_relaxation_time_by_axis_1e18_per_ohm_m_s": {"a": {"900 K": 0.00093}, "b": {"900 K": 0.00063}, "c": {"900 K": 0.0007}}, "undoped_carriers_of_each_sign_per_cm3": {"900 K": 3.3e+16}, "fermi_level_above_the_conduction_band_bottom_eV": {"300 K": [-0.14, -0.08, -0.02, 0.07], "600 K": [-0.34, -0.22, -0.1, 0.04], "900 K": [-0.56, -0.38, -0.2, 0.0]}, "conductivity_mass_in_electron_masses": {"300 K": [1.4, 1.4, 1.4, 1.5], "600 K": [1.6, 1.6, 1.6, 1.7], "900 K": [1.8, 1.8, 1.8, 1.9]}, "seebeck_mass_in_electron_masses": {"300 K": [4.2, 4.2, 4.3, 4.2], "600 K": [4.0, 4.0, 4.0, 3.9], "900 K": [3.8, 3.8, 3.8, 3.7]}, "highest_power_factor_over_relaxation_time_1e10_W_per_m_K2_s": {"300 K": 26, "600 K": 53, "900 K": 70}, "doping_at_that_power_factor_per_cm3": {"300 K": 6e+20, "600 K": 1e+21, "900 K": 1e+21}, "seebeck_coefficient_at_that_power_factor_microvolt_per_K": {"300 K": -148, "600 K": -177, "900 K": -218}, "gap_of_these_bands_eV": 1.71}, "ground_state": {"method": "r²SCAN", "program": "dft", "energy_above_hull_meV_per_atom": 0, "magnetic_order": "none"}, "notes_on_the_results": {"notes": ["The bands have a gap of 1.71 eV, against a gap of 1.67 eV without spin–orbit coupling.", "Within 0.3 eV of their bottom, the conduction bands have minima at a point near k = (0.34, 0.99, 0.29) (2 valleys), at a point near k = (0.34, 0.99, 0.5) (2 valleys, 0.04 eV higher) and at the zone-boundary point k = (0, 1, 0) (one valley, 0.16 eV higher). Here k is in the reciprocal axes of the conventional cell. Valleys with a barrier of under 15 meV between them count as one.", "The undoped values hang on the gap, and the coefficient above all on the assumption that electrons and holes have the same relaxation time. At 900 K they hold only for a perfect crystal, since a real one's defects can outnumber so few carriers. At 900 K the coefficient can be tens of μV/K off, since the sums count no state over 18 kT from the Fermi level. At 300 and 600 K the gap is too wide for the sums to give them.", "The values without an axis are for grains of all orientations side by side. It can conduct under 5% as well along c as it does at best, so the coefficient there is of little use.", "The highest power factor is sought among the dopings of 10¹⁷ to 10²¹ per cm³ that give the coefficient the carriers' own sign, and leave the Fermi level within 0.5 eV of the gap. At 600 and 900 K it is still rising at one of those limits."], "on_the_method": {"known_error": "In our only tests with gaps over 1 eV in r²SCAN, on three oxides and TiCoSb, whose gaps reach 2.2 eV, it fell short of all 14 measured coefficients, typically by a third."}}, "run_times": {"this_property": ["r²SCAN+SOC single point with band energies, 2 runs (10 atoms, 96 k-points): 14 s (bands at 81 k-points) and 30 s (bands at 268 k-points) on 16 vCPUs (AMD EPYC).", "BoltzTraP2, band interpolation and Boltzmann transport (10 atoms, 7 bands, 309 irreducible k-points): 4 s on 4 vCPUs (Intel Xeon).", "BoltzTraP2, band interpolation and search for valleys (10 atoms, 7 bands, 309 irreducible k-points): 2 s on 4 vCPUs (Intel Xeon).", "Together these used 12 vCPU-minutes."]}}